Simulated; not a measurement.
{"material": "C49-TiSi₂ on AlSb(110)", "family": "semiconductors under one contact", "design": {"semiconductor": "AlSb", "face": "(110)", "contact": "C49-TiSi2"}, "name": "C49-TiSi₂ on AlSb(110)", "semiconductor": "AlSb", "semiconductor_face": "(110)", "contact": "C49-TiSi2", "contact_structure": "C49", "contact_space_group": "Cmcm", "spin": "none, so any magnetic order is left out", "terminating_element": null, "segregated_element": null, "method": "Periodic cells of alternating semiconductor and contact, each with two interfaces and its own orientation of the contact, which takes the strain. The learned potential PET-MAD chose each cell's endings and arrangement. Our DFT code then relaxed all but the semiconductor's middle in r²SCAN (PAW, 480 eV). A barrier joins r²SCAN's Fermi level to the bulk's HSE06 band edges through the electrostatic potential in that middle, with spin–orbit coupling in the valence edge. It and the interface energy are means of the cell's two interfaces. The interface energy is against the bulk semiconductor and the strained contact, whose strain energy is the learned potential's, at the chemical potentials given, which are in the middle of any range that is left free, and against the pure element for any added atoms. That with no reservoir has each cell at the potentials that favour it least, of those that the two crystals allow. A relaxation has settled once its forces are under 0.12 eV/Å and the next step promises under 0.03 eV, or once they are under 0.35 eV/Å and two steps have gained under 0.03 eV.", "check_against_measurements": {"summary": "The calculated electron barriers were compared with 84 published values, for cleanly laid metals and a few silicides on 16 semiconductors, and their difference between two semiconductors under one contact was 0.42 eV off (root mean square), or 0.38 eV without two partly finished cases. Diamond, SiC, GaN and ZnO were then set aside, as their barriers had been 0.6 to 1.2 eV off in separate checks of changing the contact, and on the other eleven it was 0.30 eV off, against 0.58 eV for predicting none, with barriers that were 0.16 eV too low on average, and nearly 0.4 eV on ZnS, ZnTe and CdTe. The difference between two contacts on one III–V crystal was worse than predicting none, and so was that between two nitrides or other such compounds on Si or Ge. On Ge, counting a later comparison, six of the seven contacts that were calculated under 0.35 eV measure 0.49 to 0.60. The ordered alloys, InAs, GaSb, AlSb, AlP, BP, BAs, BeTe, CdSe, the polar faces of CdS, compound contacts on any of these but Si and Ge, hole barriers, interface energies and the effect of changing the face are unchecked.", "properties": {"electron barrier": {"bar": "missed, with an error in a change of 0.42 eV, against a bar of 0.40 and 1.50 for predicting no change, once two partly finished cases are counted", "least_change_taken_as_resolved": "0.45 eV"}}, "failed": {"a barrier's change between two contacts on one III–V crystal": "an error in a change of 0.22 eV, against a bar of 0.40 and 0.17 for predicting no change", "a barrier's change between two nitrides or other such compounds on Si or Ge": "an error in a change of 0.36 eV, against a bar of 0.40 and 0.26 for predicting no change"}}, "notes": ["every interface is clean and at 0 K; the search lets the outer 3 to 4 Å of each crystal mix, which for a reactive metal can take up most or all of the contact, as that may be only 11 Å thick", "the search is short and can miss the lowest arrangement, and the barriers have no image lowering or band bending", "the k-mesh is shifted to leave out the zone's centre, so states at a band's very edge aren't sampled; a negative barrier means that the Fermi level lies in the band, and its size is rough", "VASP supplied the band edges' small steps from the k-mesh to the true extrema, and the spin–orbit shift"], "electron_barrier_eV": 0.76, "hole_barrier_eV": 0.81, "hse06_band_gap_eV": 1.57, "interface_energy_J_per_m2": 0.98, "interface_energy_with_no_reservoir_J_per_m2": 1.65, "values_are": "means over the cells", "cells_without_a_result": 0, "barrier_standard_error_eV": 0.08, "barrier_standard_error_is": "from the 0.14 eV by which such a contact's cells usually scatter", "chemical_potentials_against_the_elements_eV": {"Al": -0.27, "Sb": -0.27, "Ti": -0.83, "Si": -0.41}, "cells": [{"contact_face": "(010)", "contact_strains_percent": [0.1, -4.6], "area_angstrom2": 108.0, "formula": "Al54Sb52Si90Ti56", "electron_barrier_eV": 0.69, "hole_barrier_eV": 0.88, "interface_energy_J_per_m2": 1.07, "k_mesh": [4, 4, 1], "largest_force_eV_per_angstrom": 0.096, "relaxation_settled": true, "thickest_mixed_layer_angstrom": 0.2, "contact_atoms": 146, "contact_atoms_over_3.6_angstrom_from_the_semiconductors": 110, "structure_from_the_learned_potential": {"lattice_angstrom": [[8.74, 6.18, 0.0], [-8.74, 6.18, 0.0], [-2.933, 1.031, 47.346]], "species": ["Ti", "Ti", "Ti", "Ti", "Ti", "Ti", "Ti", "Ti", "Ti", "Si", "Si", "Si", "Si", "Si", "Si", "Si", "Si", "Si", "Si", "Si", "Si", "Si", "Si", "Si", "Si", "Si", "Si", "Ti", "Ti", "Ti", "Ti", "Ti", "Ti", "Ti", "Ti", "Ti", "Al", "Ti", "Sb", "Sb", "Al", "Al", "Al", "Al", "Sb", "Sb", "Sb", "Al", "Sb", "Sb", "Al", "Al", "Sb", "Al", "Al", "Sb", "Al", "Al", "Sb", "Sb", "Sb", "Al", "Sb", "Sb", "Al", "Sb", "Al", "Sb", "Al", "Al", "Al", "Al", "Al", "Al", "Sb", "Sb", "Sb", "Sb", "Al", "Al", "Al", "Al", "Sb", "Sb", "Sb", "Sb", "Al", "Al", "Al", "Al", "Sb", "Sb", "Sb", "Sb", "Al", "Al", "Al", "Al", "Sb", "Sb", "Sb", "Sb", "Al", "Al", "Al", "Al", "Sb", "Sb", "Sb", "Sb", "Al", "Al", "Al", "Al", "Sb", "Sb", "Sb", "Sb", "Al", "Sb", "Sb", "Al", "Al", "Sb", "Sb", "Al", "Al", "Sb", "Al", "Sb", "Al", "Sb", "Al", "Sb", "Sb", "Sb", "Al", "Al", "Al", "Al", "Sb", "Sb", "Ti", "Al", "Ti", "Ti", "Ti", "Ti", "Ti", "Ti", "Ti", "Ti", "Ti", "Si", "Si", "Si", "Si", "Si", "Si", "Si", "Si", "Si", "Si", "Si", "Si", "Si", "Si", "Si", "Si", "Si", "Si", "Ti", "Ti", "Ti", "Ti", "Ti", "Ti", "Ti", "Ti", "Ti", "Si", "Si", "Si", "Si", "Si", "Si", "Si", "Si", "Si", "Si", "Si", "Si", "Si", "Si", "Si", "Si", "Si", "Si", "Ti", "Ti", "Ti", "Ti", "Ti", "Ti", "Ti", "Ti", "Ti", "Si", "Si", "Si", "Si", "Si", "Si", "Si", "Si", "Si", "Si", "Si", "Si", "Si", "Si", "Si", "Si", "Si", "Si", "Ti", "Ti", "Ti", "Ti", "Ti", "Ti", "Ti", "Ti", "Ti", "Si", "Si", "Si", "Si", "Si", "Si", "Si", "Si", "Si", "Si", "Si", "Si", "Si", "Si", "Si", "Si", "Si", "Si"], "cartesian_positions_angstrom": [[-3.996, 3.682, -19.358], [-1.067, 5.745, -19.347], [0.879, 2.976, -19.347], [6.7, 7.098, -19.335], [1.816, 7.8, -19.328], [-5.937, 6.434, -19.324], [-3.054, 8.505, -19.302], [-0.126, 10.57, -19.309], [3.778, 5.022, -19.307], [-1.553, 3.324, -18.758], [1.376, 5.388, -18.687], [2.284, 10.194, -18.684], [4.245, 7.441, -18.682], [-3.461, 6.111, -18.634], [-0.629, 8.159, -18.589], [6.202, 4.722, -18.544], [3.232, 2.622, -18.45], [0.399, 0.625, -18.462], [-4.948, 5.035, -17.22], [-0.088, 4.329, -17.229], [-2.995, 2.309, -17.207], [2.772, 6.479, -17.086], [0.916, 9.147, -16.983], [4.767, 3.661, -16.951], [7.646, 5.776, -16.893], [-2.069, 7.109, -16.855], [1.807, 1.646, -16.553], [0.348, 6.737, -16.579], [5.173, 6.131, -16.479], [3.358, 8.852, -16.491], [-1.506, 9.512, -16.476], [-2.48, 4.66, -16.479], [-4.487, 7.375, -16.449], [-7.325, 5.359, -16.453], [-0.644, 2.022, -16.439], [2.31, 4.114, -16.346], [5.646, 8.4, -14.734], [2.293, 6.75, -14.55], [0.006, 4.732, -14.491], [-4.416, 5.064, -14.446], [-3.077, 8.644, -14.437], [3.035, 2.367, -14.324], [-0.311, 8.145, -14.389], [2.158, 9.47, -14.194], [-0.12, 10.881, -14.158], [4.336, 4.855, -14.085], [-2.254, 1.702, -12.141], [0.152, 6.1, -12.106], [-2.108, 7.623, -12.059], [-6.554, 7.64, -11.982], [8.607, 6.262, -11.998], [-4.357, 6.098, -11.925], [2.247, 7.854, -11.888], [4.391, 6.272, -11.828], [-2.158, 9.246, -9.882], [0.038, 4.633, -9.867], [-2.157, 3.106, -9.865], [2.183, 3.059, -9.837], [-0.052, 10.876, -9.831], [4.374, 4.573, -9.8], [-4.342, 4.607, -9.755], [2.144, 9.372, -9.708], [6.557, 7.74, -7.677], [-2.166, 7.732, -7.675], [-0.002, 6.163, -7.654], [-6.56, 7.718, -7.647], [4.385, 6.17, -7.642], [2.182, 7.703, -7.637], [-4.359, 6.21, -7.61], [8.723, 6.197, -7.613], [-2.185, 9.27, -5.463], [2.185, 3.09, -5.463], [2.185, 9.27, -5.463], [-2.185, 3.09, -5.463], [-4.37, 4.635, -5.463], [0.0, 10.816, -5.463], [0.0, 4.635, -5.463], [4.37, 4.635, -5.463], [0.0, 0.0, -3.278], [4.37, 6.18, -3.278], [-4.37, 6.18, -3.278], [0.0, 6.18, -3.278], [-2.185, 7.725, -3.278], [-6.555, 7.725, -3.278], [2.185, 7.725, -3.278], [6.555, 7.725, -3.278], [2.185, 3.09, -1.092], [-2.185, 3.09, -1.092], [-2.185, 9.27, -1.092], [2.185, 9.27, -1.092], [0.0, 10.816, -1.092], [4.37, 4.635, -1.092], [-4.37, 4.635, -1.092], [0.0, 4.635, -1.092], [4.37, 6.18, 1.092], [0.0, 6.18, 1.092], [0.0, 0.0, 1.092], [-4.37, 6.18, 1.092], [-6.555, 7.725, 1.092], [6.555, 7.725, 1.092], [-2.185, 7.725, 1.092], [2.185, 7.725, 1.092], [-2.185, 3.09, 3.278], [2.185, 9.27, 3.278], [2.185, 3.09, 3.278], [-2.185, 9.27, 3.278], [4.37, 4.635, 3.278], [0.0, 4.635, 3.278], [0.0, 10.816, 3.278], [-4.37, 4.635, 3.278], [0.0, 6.18, 5.463], [-4.37, 6.18, 5.463], [4.37, 6.18, 5.463], [0.0, 0.0, 5.463], [6.555, 7.725, 5.463], [2.185, 7.725, 5.463], [-6.555, 7.725, 5.463], [-2.185, 7.725, 5.463], [-2.236, 9.373, 7.544], [0.027, 10.768, 7.6], [-0.001, 4.573, 7.613], [-2.198, 3.067, 7.65], [2.214, 9.264, 7.66], [-4.345, 4.639, 7.675], [4.304, 4.682, 7.67], [2.197, 3.048, 7.681], [0.015, 6.264, 9.645], [-2.133, 7.834, 9.708], [0.009, 12.281, 9.753], [6.548, 7.636, 9.79], [4.228, 6.263, 9.825], [-6.49, 7.624, 9.875], [-4.236, 6.095, 9.925], [2.108, 7.877, 9.954], [-0.05, 4.853, 11.906], [4.239, 4.697, 11.986], [-2.219, 9.465, 12.004], [-1.355, 2.357, 12.142], [-4.69, 8.141, 12.218], [1.276, 2.455, 12.265], [-0.058, 11.237, 12.266], [-4.386, 4.733, 12.308], [-2.096, 6.744, 12.383], [1.262, 8.386, 12.558], [-2.079, 4.106, 14.17], [3.701, 8.194, 14.267], [5.767, 5.35, 14.282], [-0.139, 1.188, 14.272], [1.871, 10.831, 14.305], [2.844, 3.325, 14.303], [0.784, 6.123, 14.307], [-1.034, 8.842, 14.314], [-4.04, 6.728, 14.408], [6.154, 7.82, 14.373], [-6.461, 7.102, 14.683], [3.256, 5.769, 14.716], [0.379, 3.652, 14.778], [-3.476, 9.138, 14.805], [-1.616, 6.469, 14.918], [1.352, 8.482, 15.034], [-4.475, 4.32, 15.053], [-0.597, 11.207, 15.046], [4.75, 6.803, 16.288], [-1.161, 2.618, 16.275], [1.813, 4.719, 16.375], [-5.02, 8.157, 16.418], [-7.852, 6.109, 16.462], [-0.146, 7.438, 16.516], [-2.107, 10.19, 16.512], [-3.016, 5.383, 16.52], [2.796, 9.502, 16.585], [-0.613, 5.018, 17.132], [1.294, 2.323, 17.126], [4.223, 4.388, 17.135], [7.151, 6.431, 17.148], [-2.576, 7.797, 17.154], [2.309, 7.096, 17.162], [-3.513, 2.973, 17.174], [-5.46, 5.743, 17.17], [0.353, 9.86, 17.183], [-0.134, 1.273, 19.111], [5.692, 5.393, 19.11], [2.774, 3.338, 19.105], [-2.069, 4.012, 19.123], [3.754, 8.135, 19.129], [0.837, 6.072, 19.115], [-4.018, 6.766, 19.125], [1.815, 10.891, 19.126], [-1.113, 8.824, 19.125], [-6.447, 7.12, 19.156], [-0.619, 11.234, 19.173], [-3.543, 9.175, 19.158], [0.35, 3.672, 19.152], [6.183, 7.792, 19.167], [3.268, 5.737, 19.162], [-1.587, 6.416, 19.162], [-4.495, 4.362, 19.179], [1.323, 8.479, 19.179], [-7.899, 6.083, 21.141], [-2.08, 10.199, 21.136], [-4.992, 8.142, 21.138], [-1.101, 2.642, 21.146], [4.725, 6.763, 21.147], [1.808, 4.703, 21.137], [-3.042, 5.394, 21.14], [2.783, 9.513, 21.142], [-0.137, 7.447, 21.138], [1.322, 2.303, 21.806], [7.152, 6.42, 21.805], [4.234, 4.363, 21.802], [-0.619, 5.045, 21.807], [-3.53, 2.989, 21.802], [2.294, 7.107, 21.799], [-2.566, 7.798, 21.806], [-5.474, 5.739, 21.809], [0.35, 9.858, 21.8], [-0.133, 1.273, 23.379], [5.69, 5.394, 23.374], [2.779, 3.338, 23.374], [-2.075, 4.02, 23.38], [3.75, 8.14, 23.372], [0.84, 6.079, 23.37], [-4.018, 6.771, 23.38], [1.805, 10.889, 23.377], [-1.108, 8.831, 23.369], [0.354, 3.677, 24.028], [6.179, 7.796, 24.027], [3.264, 5.737, 24.035], [-1.586, 6.427, 24.033], [-4.504, 4.364, 24.032], [1.319, 8.481, 24.033], [-3.536, 9.176, 24.036], [-6.445, 7.117, 24.033], [-0.625, 11.231, 24.038], [-1.101, 2.643, 26.007], [4.725, 6.769, 26.011], [1.808, 4.704, 26.02], [-3.038, 5.393, 25.994], [2.779, 9.51, 25.994], [-0.129, 7.448, 26.011], [-4.991, 8.152, 26.016], [-7.903, 6.086, 26.0], [-2.087, 10.207, 26.014], [1.324, 2.308, 26.06], [7.149, 6.427, 26.062], [4.232, 4.372, 26.067], [-0.611, 5.047, 26.048], [-3.529, 2.989, 26.044], [2.295, 7.107, 26.056], [-2.56, 7.801, 26.047], [-5.468, 5.744, 26.046], [0.345, 9.858, 26.047]]}, "structure_relaxed_in_r2scan": {"lattice_angstrom": [[8.74, 6.18, 0.0], [-8.74, 6.18, 0.0], [-2.93, 1.03, 47.334]], "species": ["Ti", "Ti", "Ti", "Ti", "Ti", "Ti", "Ti", "Ti", "Ti", "Si", "Si", "Si", "Si", "Si", "Si", "Si", "Si", "Si", "Si", "Si", "Si", "Si", "Si", "Si", "Si", "Si", "Si", "Ti", "Ti", "Ti", "Ti", "Ti", "Ti", "Ti", "Ti", "Ti", "Al", "Ti", "Sb", "Sb", "Al", "Al", "Al", "Al", "Sb", "Sb", "Sb", "Al", "Sb", "Sb", "Al", "Al", "Sb", "Al", "Al", "Sb", "Al", "Al", "Sb", "Sb", "Sb", "Al", "Sb", "Sb", "Al", "Sb", "Al", "Sb", "Al", "Al", "Al", "Al", "Al", "Al", "Sb", "Sb", "Sb", "Sb", "Al", "Al", "Al", "Al", "Sb", "Sb", "Sb", "Sb", "Al", "Al", "Al", "Al", "Sb", "Sb", "Sb", "Sb", "Al", "Al", "Al", "Al", "Sb", "Sb", "Sb", "Sb", "Al", "Al", "Al", "Al", "Sb", "Sb", "Sb", "Sb", "Al", "Al", "Al", "Al", "Sb", "Sb", "Sb", "Sb", "Al", "Sb", "Sb", "Al", "Al", "Sb", "Sb", "Al", "Al", "Sb", "Al", "Sb", "Al", "Sb", "Al", "Sb", "Sb", "Sb", "Al", "Al", "Al", "Al", "Sb", "Sb", "Ti", "Al", "Ti", "Ti", "Ti", "Ti", "Ti", "Ti", "Ti", "Ti", "Ti", "Si", "Si", "Si", "Si", "Si", "Si", "Si", "Si", "Si", "Si", "Si", "Si", "Si", "Si", "Si", "Si", "Si", "Si", "Ti", "Ti", "Ti", "Ti", "Ti", "Ti", "Ti", "Ti", "Ti", "Si", "Si", "Si", "Si", "Si", "Si", "Si", "Si", "Si", "Si", "Si", "Si", "Si", "Si", "Si", "Si", "Si", "Si", "Ti", "Ti", "Ti", "Ti", "Ti", "Ti", "Ti", "Ti", "Ti", "Si", "Si", "Si", "Si", "Si", "Si", "Si", "Si", "Si", "Si", "Si", "Si", "Si", "Si", "Si", "Si", "Si", "Si", "Ti", "Ti", "Ti", "Ti", "Ti", "Ti", "Ti", "Ti", "Ti", "Si", "Si", "Si", "Si", "Si", "Si", "Si", "Si", "Si", "Si", "Si", "Si", "Si", "Si", "Si", "Si", "Si", "Si"], "cartesian_positions_angstrom": [[-3.998, 3.676, -19.357], [-1.074, 5.749, -19.33], [0.863, 2.984, -19.343], [6.699, 7.097, -19.307], [1.821, 7.793, -19.317], [-5.939, 6.432, -19.32], [-3.058, 8.492, -19.274], [-0.12, 10.563, -19.292], [3.771, 5.023, -19.286], [-1.575, 3.33, -18.732], [1.375, 5.39, -18.664], [2.283, 10.18, -18.671], [4.245, 7.442, -18.662], [-3.469, 6.101, -18.637], [-0.615, 8.16, -18.581], [6.199, 4.714, -18.546], [3.197, 2.605, -18.423], [0.418, 0.636, -18.479], [-4.939, 5.02, -17.225], [-0.102, 4.333, -17.217], [-2.996, 2.302, -17.188], [2.77, 6.475, -17.081], [0.92, 9.14, -16.967], [4.751, 3.661, -16.985], [7.651, 5.791, -16.964], [-2.069, 7.112, -16.954], [1.809, 1.637, -16.575], [0.351, 6.732, -16.581], [5.174, 6.12, -16.456], [3.362, 8.846, -16.491], [-1.506, 9.521, -16.496], [-2.485, 4.668, -16.469], [-4.5, 7.377, -16.456], [-7.317, 5.361, -16.468], [-0.643, 2.016, -16.477], [2.296, 4.112, -16.34], [5.656, 8.402, -14.744], [2.265, 6.786, -14.51], [0.001, 4.74, -14.491], [-4.45, 5.05, -14.44], [-3.069, 8.65, -14.477], [3.002, 2.341, -14.338], [-0.34, 8.148, -14.417], [2.12, 9.473, -14.222], [-0.143, 10.896, -14.205], [4.257, 4.837, -14.073], [-2.253, 1.676, -12.148], [0.185, 6.144, -12.135], [-2.101, 7.639, -12.055], [-6.549, 7.64, -11.982], [8.624, 6.245, -12.028], [-4.34, 6.109, -11.938], [2.287, 7.868, -11.866], [4.385, 6.25, -11.816], [-2.144, 9.246, -9.872], [0.042, 4.645, -9.89], [-2.152, 3.101, -9.879], [2.187, 3.066, -9.842], [-0.041, 10.881, -9.834], [4.388, 4.57, -9.776], [-4.333, 4.615, -9.759], [2.158, 9.382, -9.705], [6.562, 7.748, -7.67], [-2.158, 7.728, -7.661], [0.007, 6.156, -7.67], [-6.556, 7.722, -7.644], [4.39, 6.18, -7.641], [2.183, 7.711, -7.63], [-4.353, 6.208, -7.623], [8.727, 6.198, -7.625], [-2.185, 9.27, -5.463], [2.185, 3.09, -5.463], [2.185, 9.27, -5.463], [-2.185, 3.09, -5.463], [-4.37, 4.635, -5.463], [0.0, 10.816, -5.463], [0.0, 4.635, -5.463], [4.37, 4.635, -5.463], [0.0, 0.0, -3.278], [4.37, 6.18, -3.278], [-4.37, 6.18, -3.278], [0.0, 6.18, -3.278], [-2.185, 7.725, -3.278], [-6.555, 7.725, -3.278], [2.185, 7.725, -3.278], [6.555, 7.725, -3.278], [2.185, 3.09, -1.092], [-2.185, 3.09, -1.092], [-2.185, 9.27, -1.092], [2.185, 9.27, -1.092], [0.0, 10.816, -1.092], [4.37, 4.635, -1.092], [-4.37, 4.635, -1.092], [0.0, 4.635, -1.092], [4.37, 6.18, 1.092], [0.0, 6.18, 1.092], [0.0, 0.0, 1.092], [-4.37, 6.18, 1.092], [-6.555, 7.725, 1.092], [6.555, 7.725, 1.092], [-2.185, 7.725, 1.092], [2.185, 7.725, 1.092], [-2.185, 3.09, 3.278], [2.185, 9.27, 3.278], [2.185, 3.09, 3.278], [-2.185, 9.27, 3.278], [4.37, 4.635, 3.278], [0.0, 4.635, 3.278], [0.0, 10.816, 3.278], [-4.37, 4.635, 3.278], [0.0, 6.18, 5.463], [-4.37, 6.18, 5.463], [4.37, 6.18, 5.463], [0.0, 0.0, 5.463], [6.555, 7.725, 5.463], [2.185, 7.725, 5.463], [-6.555, 7.725, 5.463], [-2.185, 7.725, 5.463], [-2.221, 9.381, 7.547], [0.034, 10.78, 7.597], [0.008, 4.569, 7.596], [-2.196, 3.07, 7.662], [2.217, 9.262, 7.678], [-4.343, 4.65, 7.685], [4.317, 4.69, 7.667], [2.211, 3.056, 7.681], [0.009, 6.245, 9.64], [-2.099, 7.854, 9.697], [0.022, 12.291, 9.766], [6.549, 7.638, 9.802], [4.241, 6.243, 9.855], [-6.483, 7.641, 9.874], [-4.206, 6.13, 9.946], [2.108, 7.857, 9.965], [-0.128, 4.833, 11.898], [4.21, 4.713, 12.033], [-2.267, 9.468, 12.052], [-1.384, 2.334, 12.162], [-4.726, 8.146, 12.242], [1.284, 2.468, 12.3], [-0.097, 11.229, 12.266], [-4.39, 4.743, 12.314], [-2.119, 6.782, 12.339], [1.27, 8.398, 12.568], [-2.093, 4.11, 14.165], [3.712, 8.194, 14.303], [5.777, 5.358, 14.295], [-0.144, 1.193, 14.283], [1.868, 10.845, 14.296], [2.847, 3.336, 14.324], [0.788, 6.116, 14.284], [-1.025, 8.842, 14.322], [-4.037, 6.729, 14.408], [6.165, 7.815, 14.396], [-6.455, 7.107, 14.781], [3.264, 5.788, 14.797], [0.363, 3.658, 14.814], [-3.466, 9.136, 14.796], [-1.617, 6.472, 14.909], [1.359, 8.479, 15.015], [-4.49, 4.331, 15.043], [-0.586, 11.197, 15.053], [4.775, 6.817, 16.303], [-1.193, 2.6, 16.247], [1.811, 4.711, 16.375], [-5.002, 8.157, 16.41], [-7.856, 6.098, 16.466], [-0.142, 7.439, 16.488], [-2.104, 10.178, 16.5], [-3.013, 5.388, 16.492], [2.779, 9.508, 16.56], [-0.616, 5.021, 17.115], [1.295, 2.31, 17.104], [4.233, 4.382, 17.12], [7.156, 6.429, 17.151], [-2.566, 7.791, 17.147], [2.312, 7.094, 17.135], [-3.524, 2.984, 17.174], [-5.46, 5.747, 17.161], [0.355, 9.853, 17.185], [-0.135, 1.277, 19.106], [5.69, 5.396, 19.108], [2.776, 3.335, 19.098], [-2.069, 4.012, 19.12], [3.755, 8.132, 19.125], [0.839, 6.072, 19.113], [-4.017, 6.768, 19.128], [1.813, 10.89, 19.135], [-1.11, 8.823, 19.132], [-6.447, 7.117, 19.155], [-0.624, 11.231, 19.172], [-3.542, 9.178, 19.158], [0.348, 3.668, 19.146], [6.183, 7.791, 19.163], [3.269, 5.737, 19.152], [-1.585, 6.414, 19.158], [-4.5, 4.358, 19.175], [1.323, 8.478, 19.177], [-7.904, 6.082, 21.148], [-2.084, 10.198, 21.147], [-4.993, 8.142, 21.144], [-1.102, 2.646, 21.153], [4.719, 6.761, 21.151], [1.806, 4.702, 21.136], [-3.044, 5.393, 21.15], [2.776, 9.505, 21.154], [-0.133, 7.447, 21.147], [1.324, 2.303, 21.804], [7.147, 6.422, 21.806], [4.23, 4.364, 21.808], [-0.617, 5.047, 21.806], [-3.532, 2.985, 21.804], [2.294, 7.101, 21.814], [-2.563, 7.797, 21.806], [-5.477, 5.735, 21.806], [0.348, 9.856, 21.808], [-0.134, 1.272, 23.356], [5.688, 5.394, 23.358], [2.777, 3.334, 23.359], [-2.075, 4.017, 23.356], [3.751, 8.134, 23.356], [0.838, 6.074, 23.361], [-4.019, 6.767, 23.354], [1.806, 10.886, 23.361], [-1.108, 8.826, 23.359], [0.353, 3.675, 24.015], [6.178, 7.793, 24.011], [3.263, 5.733, 24.03], [-1.588, 6.422, 24.017], [-4.505, 4.359, 24.01], [1.322, 8.476, 24.019], [-3.538, 9.173, 24.022], [-6.446, 7.114, 24.017], [-0.626, 11.228, 24.017], [-1.1, 2.642, 26.002], [4.726, 6.768, 26.011], [1.805, 4.7, 26.018], [-3.042, 5.39, 25.991], [2.78, 9.51, 25.986], [-0.129, 7.445, 26.006], [-4.99, 8.15, 26.01], [-7.907, 6.083, 25.993], [-2.085, 10.208, 26.006], [1.321, 2.309, 26.059], [7.148, 6.428, 26.056], [4.233, 4.367, 26.066], [-0.612, 5.043, 26.047], [-3.528, 2.983, 26.039], [2.296, 7.104, 26.052], [-2.56, 7.799, 26.038], [-5.47, 5.742, 26.03], [0.346, 9.854, 26.032]]}}, {"contact_face": "(010)", "contact_strains_percent": [1.2, -5.6], "area_angstrom2": 108.0, "formula": "Al47Sb49Si89Ti54", "electron_barrier_eV": 0.88, "hole_barrier_eV": 0.69, "interface_energy_J_per_m2": 1.0, "k_mesh": [4, 4, 1], "largest_force_eV_per_angstrom": 0.067, "relaxation_settled": true, "thickest_mixed_layer_angstrom": 0.0, "contact_atoms": 143, "contact_atoms_over_3.6_angstrom_from_the_semiconductors": 107, "structure_from_the_learned_potential": {"lattice_angstrom": [[8.74, 6.18, 0.0], [-8.74, 6.18, 0.0], [0.851, 1.153, 44.982]], "species": ["Ti", "Ti", "Ti", "Ti", "Ti", "Ti", "Ti", "Ti", "Ti", "Si", "Si", "Si", "Si", "Si", "Si", "Si", "Si", "Si", "Si", "Si", "Si", "Si", "Si", "Si", "Si", "Ti", "Ti", "Si", "Ti", "Ti", "Ti", "Ti", "Ti", "Ti", "Ti", "Sb", "Al", "Sb", "Sb", "Sb", "Al", "Al", "Sb", "Al", "Sb", "Al", "Sb", "Sb", "Al", "Sb", "Al", "Sb", "Al", "Al", "Sb", "Sb", "Al", "Al", "Sb", "Al", "Al", "Al", "Al", "Sb", "Sb", "Sb", "Sb", "Al", "Al", "Al", "Al", "Sb", "Sb", "Sb", "Sb", "Al", "Al", "Al", "Al", "Sb", "Sb", "Sb", "Sb", "Al", "Al", "Al", "Al", "Sb", "Sb", "Sb", "Sb", "Al", "Al", "Al", "Al", "Sb", "Sb", "Sb", "Sb", "Al", "Al", "Al", "Al", "Sb", "Sb", "Sb", "Sb", "Sb", "Sb", "Al", "Al", "Sb", "Sb", "Al", "Al", "Al", "Al", "Sb", "Al", "Sb", "Sb", "Sb", "Al", "Sb", "Sb", "Al", "Al", "Al", "Sb", "Sb", "Al", "Si", "Si", "Si", "Ti", "Ti", "Ti", "Ti", "Ti", "Ti", "Ti", "Ti", "Ti", "Si", "Si", "Si", "Si", "Si", "Si", "Si", "Si", "Si", "Si", "Si", "Si", "Si", "Si", "Si", "Ti", "Ti", "Ti", "Ti", "Ti", "Ti", "Ti", "Ti", "Ti", "Si", "Si", "Si", "Si", "Si", "Si", "Si", "Si", "Si", "Si", "Si", "Si", "Si", "Si", "Si", "Si", "Si", "Si", "Ti", "Ti", "Ti", "Ti", "Ti", "Ti", "Ti", "Ti", "Ti", "Si", "Si", "Si", "Si", "Si", "Si", "Si", "Si", "Si", "Si", "Si", "Si", "Si", "Si", "Si", "Si", "Si", "Si", "Ti", "Ti", "Ti", "Ti", "Ti", "Ti", "Ti", "Ti", "Ti", "Si", "Si", "Si", "Si", "Si", "Si", "Si", "Si", "Si", "Si", "Si", "Si", "Si", "Si", "Si", "Si", "Si", "Si"], "cartesian_positions_angstrom": [[1.218, 3.797, -17.071], [-3.552, 3.053, -17.07], [-6.609, 5.219, -17.048], [-0.66, 1.01, -17.042], [0.325, 8.554, -17.034], [6.023, 4.429, -17.036], [3.17, 6.511, -17.031], [-4.503, 7.81, -17.003], [-1.724, 5.842, -16.985], [5.612, 6.824, -16.566], [0.714, 6.126, -16.395], [-0.323, 10.875, -16.303], [-1.132, 3.464, -16.362], [2.835, 9.109, -16.218], [-2.097, 8.291, -16.187], [-4.226, 5.332, -16.115], [1.889, 1.609, -16.121], [3.515, 3.889, -16.093], [-7.983, 6.205, -14.976], [-2.175, 1.999, -14.944], [1.751, 7.565, -14.94], [4.645, 5.489, -14.892], [-3.159, 6.84, -14.657], [-0.157, 4.778, -14.574], [-1.188, 9.642, -14.292], [1.261, 9.968, -14.26], [-2.606, 4.355, -14.207], [-5.051, 4.146, -13.915], [4.158, 7.875, -14.215], [7.07, 5.871, -14.19], [-0.614, 7.248, -14.177], [-5.648, 6.544, -14.144], [2.257, 5.228, -14.147], [-3.635, 9.28, -14.12], [0.206, 2.326, -14.125], [2.639, 2.806, -12.66], [4.754, 5.532, -12.405], [-8.113, 5.842, -12.344], [1.809, 7.731, -12.266], [-2.398, 1.985, -12.261], [-1.176, 5.456, -12.161], [-3.85, 5.76, -12.088], [-2.304, 8.0, -11.866], [2.276, 3.242, -10.009], [-0.063, 4.594, -9.866], [2.121, 9.133, -9.855], [4.428, 4.824, -9.8], [-4.437, 4.504, -9.787], [-2.218, 3.018, -9.715], [0.065, 10.81, -9.703], [-2.182, 9.406, -9.646], [2.224, 1.647, -7.773], [-0.039, 6.145, -7.669], [-4.421, 6.162, -7.671], [2.148, 7.685, -7.629], [-2.212, 7.688, -7.618], [-8.647, 6.234, -7.597], [4.367, 6.236, -7.579], [6.591, 7.664, -7.58], [-2.185, 9.27, -5.463], [2.185, 3.09, -5.463], [2.185, 9.27, -5.463], [-2.185, 3.09, -5.463], [-4.37, 4.635, -5.463], [0.0, 10.816, -5.463], [0.0, 4.635, -5.463], [4.37, 4.635, -5.463], [0.0, 0.0, -3.278], [4.37, 6.18, -3.278], [-4.37, 6.18, -3.278], [0.0, 6.18, -3.278], [-2.185, 7.725, -3.278], [-6.555, 7.725, -3.278], [2.185, 7.725, -3.278], [6.555, 7.725, -3.278], [2.185, 3.09, -1.092], [-2.185, 3.09, -1.092], [-2.185, 9.27, -1.092], [2.185, 9.27, -1.092], [0.0, 10.816, -1.092], [4.37, 4.635, -1.092], [-4.37, 4.635, -1.092], [0.0, 4.635, -1.092], [4.37, 6.18, 1.092], [0.0, 6.18, 1.092], [0.0, 0.0, 1.092], [-4.37, 6.18, 1.092], [-6.555, 7.725, 1.092], [6.555, 7.725, 1.092], [-2.185, 7.725, 1.092], [2.185, 7.725, 1.092], [-2.185, 3.09, 3.278], [2.185, 9.27, 3.278], [2.185, 3.09, 3.278], [-2.185, 9.27, 3.278], [4.37, 4.635, 3.278], [0.0, 4.635, 3.278], [0.0, 10.816, 3.278], [-4.37, 4.635, 3.278], [0.0, 6.18, 5.463], [-4.37, 6.18, 5.463], [4.37, 6.18, 5.463], [0.0, 0.0, 5.463], [6.555, 7.725, 5.463], [2.185, 7.725, 5.463], [-6.555, 7.725, 5.463], [-2.185, 7.725, 5.463], [4.386, 4.556, 7.596], [-4.395, 4.594, 7.617], [-2.119, 9.29, 7.617], [2.148, 3.111, 7.632], [0.033, 10.867, 7.658], [-0.036, 4.63, 7.664], [-2.207, 3.066, 7.674], [2.155, 9.229, 7.674], [-4.351, 6.334, 9.615], [4.38, 6.099, 9.729], [-2.134, 7.758, 9.801], [0.059, 0.086, 9.833], [2.17, 7.6, 9.825], [2.217, 1.686, 9.895], [6.515, 7.708, 9.894], [-0.042, 6.081, 9.907], [-0.05, 10.579, 11.759], [-4.468, 5.023, 11.892], [2.777, 8.914, 12.086], [-2.164, 8.979, 12.22], [-3.259, 2.466, 12.221], [4.331, 5.052, 12.287], [-0.216, 4.657, 12.313], [2.581, 2.468, 12.506], [-8.121, 6.028, 13.729], [-3.23, 6.716, 13.8], [1.599, 7.32, 13.833], [6.894, 5.555, 14.156], [-2.679, 4.304, 14.209], [1.104, 9.735, 14.247], [-5.666, 6.319, 14.253], [4.035, 7.572, 14.254], [0.18, 2.256, 14.266], [2.104, 4.888, 14.271], [-0.806, 6.947, 14.304], [-3.807, 9.049, 14.307], [-2.25, 1.825, 14.639], [-5.183, 3.872, 14.813], [-1.324, 9.365, 14.861], [2.574, 2.53, 15.01], [4.494, 5.221, 15.012], [-0.324, 4.602, 15.028], [-0.209, 10.952, 16.147], [-4.075, 5.415, 16.18], [2.445, 8.505, 16.182], [-2.424, 7.836, 16.223], [-7.276, 7.112, 16.225], [0.795, 6.159, 16.253], [5.541, 6.685, 16.442], [-1.352, 3.149, 16.474], [3.556, 3.868, 16.662], [-3.792, 2.893, 17.06], [-2.71, 10.387, 17.084], [-6.551, 4.831, 17.083], [0.046, 8.434, 17.096], [1.105, 3.546, 17.112], [-1.706, 5.575, 17.126], [-4.796, 7.656, 17.134], [-0.85, 0.813, 17.148], [3.133, 6.262, 17.153], [-2.287, 1.834, 19.09], [-0.321, 4.58, 19.098], [1.605, 7.325, 19.077], [-8.095, 5.94, 19.075], [2.56, 2.497, 19.099], [4.543, 5.254, 19.109], [-5.184, 3.875, 19.069], [-3.247, 6.629, 19.075], [-1.316, 9.387, 19.077], [0.146, 2.168, 19.112], [2.1, 4.915, 19.116], [4.039, 7.666, 19.103], [-5.679, 6.268, 19.097], [-3.739, 9.026, 19.096], [6.957, 5.602, 19.103], [-2.76, 4.231, 19.087], [-0.816, 6.987, 19.096], [1.121, 9.723, 19.081], [-1.308, 3.198, 21.097], [0.637, 5.952, 21.105], [2.578, 8.69, 21.098], [-7.136, 7.311, 21.106], [3.553, 3.88, 21.092], [5.494, 6.634, 21.101], [-4.219, 5.255, 21.096], [-2.278, 8.002, 21.099], [-0.333, 10.752, 21.099], [-0.823, 0.792, 21.7], [1.122, 3.544, 21.711], [3.064, 6.287, 21.699], [-6.647, 4.911, 21.699], [-4.705, 7.658, 21.702], [-2.761, 10.406, 21.708], [-3.736, 2.857, 21.708], [-1.795, 5.6, 21.699], [0.149, 8.354, 21.695], [0.148, 2.166, 23.355], [2.093, 4.921, 23.366], [4.031, 7.661, 23.357], [-5.68, 6.29, 23.359], [-3.732, 9.031, 23.363], [6.948, 5.599, 23.364], [-2.763, 4.229, 23.362], [-0.824, 6.98, 23.35], [1.118, 9.723, 23.36], [-8.11, 5.941, 23.96], [2.58, 2.516, 23.952], [4.52, 5.252, 23.952], [-5.193, 3.89, 23.955], [-3.251, 6.631, 23.958], [-1.308, 9.376, 23.966], [-2.281, 1.82, 23.965], [-0.336, 4.576, 23.954], [1.601, 7.324, 23.965], [-0.829, 0.786, 25.957], [1.132, 3.551, 25.945], [3.06, 6.295, 25.947], [-6.648, 4.926, 25.956], [-4.704, 7.67, 25.963], [-2.768, 10.392, 25.964], [-3.729, 2.856, 25.946], [-1.791, 5.607, 25.954], [0.15, 8.35, 25.974], [-7.141, 7.333, 25.961], [3.558, 3.887, 25.983], [5.474, 6.616, 25.969], [-4.224, 5.265, 25.976], [-2.274, 7.995, 25.99], [-0.338, 10.748, 25.986], [-1.288, 3.196, 25.946], [0.625, 5.955, 25.969], [2.587, 8.703, 25.966]]}, "structure_relaxed_in_r2scan": {"lattice_angstrom": [[8.74, 6.18, 0.0], [-8.74, 6.18, 0.0], [0.862, 1.156, 44.943]], "species": ["Ti", "Ti", "Ti", "Ti", "Ti", "Ti", "Ti", "Ti", "Ti", "Si", "Si", "Si", "Si", "Si", "Si", "Si", "Si", "Si", "Si", "Si", "Si", "Si", "Si", "Si", "Si", "Ti", "Ti", "Si", "Ti", "Ti", "Ti", "Ti", "Ti", "Ti", "Ti", "Sb", "Al", "Sb", "Sb", "Sb", "Al", "Al", "Sb", "Al", "Sb", "Al", "Sb", "Sb", "Al", "Sb", "Al", "Sb", "Al", "Al", "Sb", "Sb", "Al", "Al", "Sb", "Al", "Al", "Al", "Al", "Sb", "Sb", "Sb", "Sb", "Al", "Al", "Al", "Al", "Sb", "Sb", "Sb", "Sb", "Al", "Al", "Al", "Al", "Sb", "Sb", "Sb", "Sb", "Al", "Al", "Al", "Al", "Sb", "Sb", "Sb", "Sb", "Al", "Al", "Al", "Al", "Sb", "Sb", "Sb", "Sb", "Al", "Al", "Al", "Al", "Sb", "Sb", "Sb", "Sb", "Sb", "Sb", "Al", "Al", "Sb", "Sb", "Al", "Al", "Al", "Al", "Sb", "Al", "Sb", "Sb", "Sb", "Al", "Sb", "Sb", "Al", "Al", "Al", "Sb", "Sb", "Al", "Si", "Si", "Si", "Ti", "Ti", "Ti", "Ti", "Ti", "Ti", "Ti", "Ti", "Ti", "Si", "Si", "Si", "Si", "Si", "Si", "Si", "Si", "Si", "Si", "Si", "Si", "Si", "Si", "Si", "Ti", "Ti", "Ti", "Ti", "Ti", "Ti", "Ti", "Ti", "Ti", "Si", "Si", "Si", "Si", "Si", "Si", "Si", "Si", "Si", "Si", "Si", "Si", "Si", "Si", "Si", "Si", "Si", "Si", "Ti", "Ti", "Ti", "Ti", "Ti", "Ti", "Ti", "Ti", "Ti", "Si", "Si", "Si", "Si", "Si", "Si", "Si", "Si", "Si", "Si", "Si", "Si", "Si", "Si", "Si", "Si", "Si", "Si", "Ti", "Ti", "Ti", "Ti", "Ti", "Ti", "Ti", "Ti", "Ti", "Si", "Si", "Si", "Si", "Si", "Si", "Si", "Si", "Si", "Si", "Si", "Si", "Si", "Si", "Si", "Si", "Si", "Si"], "cartesian_positions_angstrom": [[1.218, 3.793, -17.045], [-3.548, 3.049, -17.057], [-6.599, 5.226, -17.031], [-0.671, 1.024, -17.022], [0.319, 8.552, -17.008], [6.013, 4.407, -16.993], [3.163, 6.494, -16.997], [-4.525, 7.802, -16.992], [-1.725, 5.833, -16.969], [5.602, 6.813, -16.526], [0.706, 6.12, -16.363], [-0.312, 10.906, -16.353], [-1.129, 3.473, -16.349], [2.836, 9.115, -16.219], [-2.102, 8.254, -16.214], [-4.226, 5.309, -16.089], [1.878, 1.616, -16.088], [3.488, 3.849, -16.002], [-8.001, 6.205, -14.973], [-2.175, 2.007, -14.953], [1.755, 7.573, -14.947], [4.638, 5.47, -14.864], [-3.153, 6.828, -14.693], [-0.154, 4.778, -14.552], [-1.197, 9.646, -14.442], [1.271, 9.99, -14.27], [-2.596, 4.365, -14.193], [-5.041, 4.156, -13.952], [4.158, 7.878, -14.227], [7.066, 5.877, -14.205], [-0.614, 7.246, -14.174], [-5.655, 6.556, -14.159], [2.254, 5.222, -14.133], [-3.624, 9.247, -14.113], [0.218, 2.326, -14.127], [2.638, 2.803, -12.665], [4.888, 5.485, -12.395], [-8.11, 5.87, -12.348], [1.819, 7.775, -12.295], [-2.377, 1.984, -12.279], [-1.126, 5.478, -12.156], [-3.796, 5.716, -12.082], [-2.288, 7.997, -11.871], [2.277, 3.236, -10.015], [-0.064, 4.591, -9.872], [2.099, 9.139, -9.856], [4.434, 4.817, -9.81], [-4.456, 4.518, -9.791], [-2.233, 3.031, -9.712], [0.053, 10.828, -9.706], [-2.167, 9.402, -9.653], [2.224, 1.651, -7.768], [-0.042, 6.147, -7.67], [-4.418, 6.166, -7.666], [2.142, 7.686, -7.628], [-2.213, 7.692, -7.616], [-8.65, 6.235, -7.601], [4.364, 6.234, -7.587], [6.584, 7.67, -7.579], [-2.185, 9.27, -5.463], [2.185, 3.09, -5.463], [2.185, 9.27, -5.463], [-2.185, 3.09, -5.463], [-4.37, 4.635, -5.463], [0.0, 10.816, -5.463], [0.0, 4.635, -5.463], [4.37, 4.635, -5.463], [0.0, 0.0, -3.278], [4.37, 6.18, -3.278], [-4.37, 6.18, -3.278], [0.0, 6.18, -3.278], [-2.185, 7.725, -3.278], [-6.555, 7.725, -3.278], [2.185, 7.725, -3.278], [6.555, 7.725, -3.278], [2.185, 3.09, -1.092], [-2.185, 3.09, -1.092], [-2.185, 9.27, -1.092], [2.185, 9.27, -1.092], [0.0, 10.816, -1.092], [4.37, 4.635, -1.092], [-4.37, 4.635, -1.092], [0.0, 4.635, -1.092], [4.37, 6.18, 1.092], [0.0, 6.18, 1.092], [0.0, 0.0, 1.092], [-4.37, 6.18, 1.092], [-6.555, 7.725, 1.092], [6.555, 7.725, 1.092], [-2.185, 7.725, 1.092], [2.185, 7.725, 1.092], [-2.185, 3.09, 3.278], [2.185, 9.27, 3.278], [2.185, 3.09, 3.278], [-2.185, 9.27, 3.278], [4.37, 4.635, 3.278], [0.0, 4.635, 3.278], [0.0, 10.816, 3.278], [-4.37, 4.635, 3.278], [0.0, 6.18, 5.463], [-4.37, 6.18, 5.463], [4.37, 6.18, 5.463], [0.0, 0.0, 5.463], [6.555, 7.725, 5.463], [2.185, 7.725, 5.463], [-6.555, 7.725, 5.463], [-2.185, 7.725, 5.463], [4.378, 4.566, 7.598], [-4.412, 4.595, 7.618], [-2.126, 9.293, 7.629], [2.148, 3.108, 7.648], [0.018, 10.886, 7.678], [-0.044, 4.628, 7.663], [-2.22, 3.072, 7.673], [2.137, 9.236, 7.675], [-4.376, 6.296, 9.652], [4.364, 6.12, 9.733], [-2.18, 7.744, 9.791], [0.032, 0.092, 9.888], [2.139, 7.604, 9.823], [2.205, 1.681, 9.912], [6.498, 7.73, 9.9], [-0.077, 6.081, 9.919], [-0.092, 10.582, 11.783], [-4.497, 5.035, 11.956], [2.742, 8.921, 12.07], [-2.204, 8.987, 12.183], [-3.292, 2.524, 12.183], [4.424, 5.03, 12.298], [-0.259, 4.713, 12.358], [2.695, 2.366, 12.517], [-8.115, 6.033, 13.785], [-3.235, 6.697, 14.323], [1.619, 7.346, 13.858], [6.908, 5.574, 14.147], [-2.683, 4.281, 14.228], [1.122, 9.756, 14.246], [-5.678, 6.282, 14.281], [4.057, 7.57, 14.22], [0.193, 2.254, 14.284], [2.123, 4.91, 14.274], [-0.771, 6.975, 14.321], [-3.796, 9.074, 14.323], [-2.232, 1.818, 14.547], [-5.172, 3.846, 14.8], [-1.315, 9.384, 14.792], [2.575, 2.52, 14.99], [4.512, 5.228, 15.014], [-0.297, 4.613, 15.042], [-0.216, 10.959, 16.113], [-4.117, 5.327, 16.258], [2.457, 8.486, 16.138], [-2.35, 7.944, 16.3], [-7.285, 7.096, 16.187], [0.812, 6.18, 16.25], [5.573, 6.704, 16.392], [-1.362, 3.138, 16.412], [3.56, 3.857, 16.622], [-3.785, 2.874, 17.042], [-2.704, 10.418, 17.065], [-6.573, 4.824, 17.07], [0.084, 8.446, 17.079], [1.106, 3.545, 17.082], [-1.716, 5.593, 17.078], [-4.766, 7.634, 17.088], [-0.841, 0.815, 17.13], [3.148, 6.266, 17.125], [-2.278, 1.829, 19.064], [-0.323, 4.581, 19.05], [1.616, 7.322, 19.042], [-8.094, 5.94, 19.048], [2.571, 2.492, 19.053], [4.545, 5.257, 19.072], [-5.186, 3.874, 19.042], [-3.241, 6.628, 19.034], [-1.302, 9.392, 19.045], [0.154, 2.168, 19.095], [2.098, 4.913, 19.092], [4.042, 7.667, 19.089], [-5.676, 6.265, 19.075], [-3.726, 9.023, 19.074], [6.962, 5.605, 19.094], [-2.756, 4.232, 19.062], [-0.811, 6.994, 19.074], [1.128, 9.723, 19.078], [-1.301, 3.201, 21.091], [0.643, 5.95, 21.091], [2.584, 8.691, 21.098], [-7.128, 7.315, 21.098], [3.556, 3.879, 21.082], [5.5, 6.632, 21.102], [-4.212, 5.254, 21.086], [-2.274, 8.004, 21.087], [-0.33, 10.753, 21.1], [-0.815, 0.794, 21.68], [1.128, 3.544, 21.691], [3.068, 6.285, 21.679], [-6.641, 4.914, 21.686], [-4.698, 7.658, 21.687], [-2.758, 10.405, 21.691], [-3.727, 2.856, 21.682], [-1.788, 5.602, 21.678], [0.155, 8.352, 21.675], [0.153, 2.166, 23.322], [2.1, 4.919, 23.332], [4.039, 7.661, 23.319], [-5.674, 6.288, 23.33], [-3.727, 9.032, 23.331], [6.955, 5.6, 23.327], [-2.758, 4.227, 23.325], [-0.815, 6.979, 23.315], [1.124, 9.722, 23.326], [-8.105, 5.942, 23.928], [2.584, 2.515, 23.912], [4.525, 5.255, 23.919], [-5.187, 3.886, 23.924], [-3.242, 6.631, 23.916], [-1.3, 9.376, 23.932], [-2.274, 1.818, 23.93], [-0.328, 4.576, 23.911], [1.612, 7.323, 23.927], [-0.823, 0.782, 25.934], [1.135, 3.55, 25.914], [3.071, 6.29, 25.923], [-6.642, 4.927, 25.932], [-4.698, 7.667, 25.927], [-2.768, 10.388, 25.939], [-3.731, 2.854, 25.923], [-1.785, 5.607, 25.922], [0.154, 8.348, 25.947], [-7.131, 7.333, 25.951], [3.557, 3.884, 25.967], [5.479, 6.613, 25.967], [-4.213, 5.262, 25.964], [-2.27, 7.992, 25.973], [-0.334, 10.744, 25.978], [-1.286, 3.199, 25.935], [0.633, 5.953, 25.952], [2.589, 8.7, 25.963]]}}, {"contact_face": "(010)", "contact_strains_percent": [6.2, 1.2], "area_angstrom2": 81.0, "formula": "Al39Sb39Si60Ti38", "electron_barrier_eV": 0.7, "hole_barrier_eV": 0.87, "interface_energy_J_per_m2": 0.87, "k_mesh": [4, 4, 1], "largest_force_eV_per_angstrom": 0.089, "relaxation_settled": true, "thickest_mixed_layer_angstrom": 0.2, "contact_atoms": 98, "contact_atoms_over_3.6_angstrom_from_the_semiconductors": 72, "structure_from_the_learned_potential": {"lattice_angstrom": [[4.37, 6.18, 0.0], [-8.74, 6.18, 0.0], [-1.823, -2.586, 46.557]], "species": ["Ti", "Ti", "Ti", "Ti", "Ti", "Ti", "Si", "Si", "Si", "Si", "Si", "Si", "Si", "Si", "Si", "Si", "Si", "Si", "Ti", "Ti", "Ti", "Ti", "Ti", "Ti", "Sb", "Al", "Al", "Ti", "Al", "Sb", "Sb", "Sb", "Al", "Al", "Sb", "Sb", "Al", "Al", "Sb", "Sb", "Al", "Al", "Sb", "Sb", "Sb", "Al", "Al", "Sb", "Al", "Al", "Al", "Al", "Sb", "Sb", "Sb", "Al", "Al", "Al", "Sb", "Sb", "Sb", "Al", "Al", "Al", "Sb", "Sb", "Sb", "Al", "Al", "Al", "Sb", "Sb", "Sb", "Al", "Al", "Al", "Sb", "Sb", "Sb", "Al", "Al", "Al", "Sb", "Sb", "Sb", "Sb", "Al", "Al", "Sb", "Sb", "Al", "Al", "Sb", "Al", "Sb", "Al", "Sb", "Sb", "Sb", "Al", "Ti", "Al", "Al", "Sb", "Ti", "Ti", "Ti", "Ti", "Ti", "Ti", "Si", "Si", "Si", "Si", "Si", "Si", "Si", "Si", "Si", "Si", "Si", "Si", "Ti", "Ti", "Ti", "Ti", "Ti", "Ti", "Si", "Si", "Si", "Si", "Si", "Si", "Si", "Si", "Si", "Si", "Si", "Si", "Ti", "Ti", "Ti", "Ti", "Ti", "Ti", "Si", "Si", "Si", "Si", "Si", "Si", "Si", "Si", "Si", "Si", "Si", "Si", "Ti", "Ti", "Ti", "Ti", "Ti", "Ti", "Si", "Si", "Si", "Si", "Si", "Si", "Si", "Si", "Si", "Si", "Si", "Si"], "cartesian_positions_angstrom": [[1.462, 4.059, -19.11], [-1.474, 6.11, -19.088], [-4.397, 8.183, -19.08], [-0.749, 0.97, -19.063], [-3.632, 3.02, -19.044], [-6.558, 5.091, -19.02], [1.125, 6.658, -18.452], [-1.828, 8.674, -18.449], [-1.129, 3.502, -18.452], [-6.974, 7.656, -18.418], [-4.007, 5.605, -18.381], [-4.752, 10.811, -18.37], [0.007, 5.083, -17.142], [-5.833, 9.191, -16.973], [-5.074, 4.006, -16.898], [-2.96, 7.191, -16.888], [-2.192, 1.987, -16.834], [-8.056, 6.183, -16.674], [-3.245, 9.728, -16.468], [-0.409, 7.565, -16.416], [0.358, 2.609, -16.427], [-5.46, 6.636, -16.381], [-2.467, 4.655, -16.343], [2.482, 5.504, -16.324], [-0.018, 5.007, -14.541], [-3.101, 2.477, -14.519], [-6.482, 8.559, -14.498], [-3.757, 7.775, -14.445], [-1.403, 9.087, -14.399], [-4.624, 10.572, -14.137], [-4.266, 5.081, -14.119], [2.193, 7.71, -12.143], [-4.385, 12.255, -12.061], [0.022, 6.145, -12.012], [-2.076, 7.846, -11.994], [-6.61, 7.678, -11.946], [-4.306, 6.342, -11.775], [-2.174, 3.04, -9.904], [-0.017, 4.606, -9.841], [-4.422, 10.817, -9.816], [-2.19, 9.366, -9.8], [2.155, 3.077, -9.796], [-4.312, 4.634, -9.768], [2.176, 7.726, -7.68], [-2.167, 7.753, -7.665], [-0.007, 6.178, -7.651], [4.354, 6.185, -7.631], [-6.56, 7.708, -7.637], [-4.348, 6.211, -7.606], [-2.185, 9.27, -5.463], [-6.555, 9.27, -5.463], [-2.185, 3.09, -5.463], [-4.37, 4.635, -5.463], [-4.37, 10.816, -5.463], [0.0, 4.635, -5.463], [-4.37, 6.18, -3.278], [-4.37, 12.361, -3.278], [0.0, 6.18, -3.278], [-2.185, 7.725, -3.278], [-6.555, 7.725, -3.278], [2.185, 7.725, -3.278], [-2.185, 9.27, -1.092], [-6.555, 9.27, -1.092], [-2.185, 3.09, -1.092], [-4.37, 4.635, -1.092], [-4.37, 10.816, -1.092], [0.0, 4.635, -1.092], [-4.37, 6.18, 1.092], [-8.74, 6.18, 1.092], [0.0, 6.18, 1.092], [-2.185, 7.725, 1.092], [-6.555, 7.725, 1.092], [2.185, 7.725, 1.092], [-2.185, 9.27, 3.278], [-6.555, 9.27, 3.278], [-2.185, 3.09, 3.278], [-4.37, 4.635, 3.278], [-4.37, 10.816, 3.278], [0.0, 4.635, 3.278], [-4.37, 6.18, 5.463], [-8.74, 6.18, 5.463], [0.0, 6.18, 5.463], [-2.185, 7.725, 5.463], [-6.555, 7.725, 5.463], [2.185, 7.725, 5.463], [0.053, 4.605, 7.609], [-2.197, 3.154, 7.605], [-2.226, 9.267, 7.626], [-4.418, 4.625, 7.64], [-4.402, 10.79, 7.653], [-6.541, 9.199, 7.706], [0.053, 6.336, 9.598], [-2.253, 7.669, 9.766], [-4.352, 12.317, 9.828], [-2.082, 1.652, 9.817], [-4.387, 6.06, 9.879], [-6.544, 7.691, 9.955], [0.097, 5.068, 11.938], [-4.627, 4.377, 11.96], [-1.405, 2.894, 12.224], [0.616, 7.757, 12.272], [-2.113, 8.538, 12.322], [1.264, 2.454, 12.33], [-4.392, 11.174, 12.36], [-6.263, 5.491, 14.147], [1.896, 4.636, 14.161], [-1.09, 6.625, 14.203], [-0.411, 1.371, 14.235], [-4.019, 8.772, 14.246], [-3.254, 3.528, 14.289], [-3.688, 6.167, 14.508], [-6.566, 8.151, 14.649], [1.409, 7.171, 14.716], [-0.711, 3.991, 14.717], [-1.47, 9.177, 14.796], [-4.368, 11.248, 14.962], [-4.756, 4.614, 16.199], [0.359, 5.587, 16.207], [-2.606, 7.641, 16.244], [-7.618, 6.644, 16.275], [-5.502, 9.667, 16.274], [-1.83, 2.479, 16.274], [-2.194, 5.075, 16.84], [0.732, 3.004, 16.866], [-5.125, 7.133, 16.884], [-0.032, 8.167, 16.901], [2.891, 6.094, 16.908], [-2.911, 10.223, 16.931], [-1.109, 6.613, 18.816], [-3.287, 3.535, 18.818], [-4.017, 8.677, 18.836], [-6.2, 5.592, 18.838], [1.809, 4.556, 18.829], [-0.373, 1.464, 18.83], [1.44, 7.136, 18.89], [-0.738, 4.044, 18.868], [-1.462, 9.197, 18.903], [-3.653, 6.105, 18.867], [-4.381, 11.255, 18.913], [-6.564, 8.166, 18.891], [0.346, 5.584, 20.825], [-1.83, 2.506, 20.821], [-2.563, 7.64, 20.827], [-4.737, 4.567, 20.834], [-5.476, 9.706, 20.834], [-7.656, 6.623, 20.838], [-0.015, 8.165, 21.431], [-2.2, 5.074, 21.439], [-2.924, 10.223, 21.442], [-5.111, 7.133, 21.447], [2.898, 6.105, 21.436], [0.714, 3.014, 21.44], [-1.106, 6.62, 22.938], [-3.293, 3.529, 22.943], [-4.015, 8.678, 22.946], [-6.202, 5.588, 22.954], [1.808, 4.56, 22.942], [-0.376, 1.468, 22.944], [-1.474, 9.187, 23.55], [-3.651, 6.109, 23.56], [-4.385, 11.246, 23.55], [-6.56, 8.169, 23.547], [1.439, 7.131, 23.541], [-0.74, 4.047, 23.542], [-2.558, 7.65, 25.512], [-4.752, 4.561, 25.491], [-5.474, 9.71, 25.513], [-7.653, 6.622, 25.478], [0.355, 5.592, 25.488], [-1.832, 2.499, 25.466], [-0.01, 8.165, 25.55], [-2.192, 5.073, 25.55], [-2.927, 10.221, 25.563], [-5.105, 7.144, 25.563], [2.903, 6.106, 25.542], [0.721, 3.021, 25.542]]}, "structure_relaxed_in_r2scan": {"lattice_angstrom": [[4.37, 6.18, 0.0], [-8.74, 6.18, 0.0], [-1.829, -2.57, 46.525]], "species": ["Ti", "Ti", "Ti", "Ti", "Ti", "Ti", "Si", "Si", "Si", "Si", "Si", "Si", "Si", "Si", "Si", "Si", "Si", "Si", "Ti", "Ti", "Ti", "Ti", "Ti", "Ti", "Sb", "Al", "Al", "Ti", "Al", "Sb", "Sb", "Sb", "Al", "Al", "Sb", "Sb", "Al", "Al", "Sb", "Sb", "Al", "Al", "Sb", "Sb", "Sb", "Al", "Al", "Sb", "Al", "Al", "Al", "Al", "Sb", "Sb", "Sb", "Al", "Al", "Al", "Sb", "Sb", "Sb", "Al", "Al", "Al", "Sb", "Sb", "Sb", "Al", "Al", "Al", "Sb", "Sb", "Sb", "Al", "Al", "Al", "Sb", "Sb", "Sb", "Al", "Al", "Al", "Sb", "Sb", "Sb", "Sb", "Al", "Al", "Sb", "Sb", "Al", "Al", "Sb", "Al", "Sb", "Al", "Sb", "Sb", "Sb", "Al", "Ti", "Al", "Al", "Sb", "Ti", "Ti", "Ti", "Ti", "Ti", "Ti", "Si", "Si", "Si", "Si", "Si", "Si", "Si", "Si", "Si", "Si", "Si", "Si", "Ti", "Ti", "Ti", "Ti", "Ti", "Ti", "Si", "Si", "Si", "Si", "Si", "Si", "Si", "Si", "Si", "Si", "Si", "Si", "Ti", "Ti", "Ti", "Ti", "Ti", "Ti", "Si", "Si", "Si", "Si", "Si", "Si", "Si", "Si", "Si", "Si", "Si", "Si", "Ti", "Ti", "Ti", "Ti", "Ti", "Ti", "Si", "Si", "Si", "Si", "Si", "Si", "Si", "Si", "Si", "Si", "Si", "Si"], "cartesian_positions_angstrom": [[1.465, 4.043, -19.111], [-1.465, 6.073, -19.086], [-4.37, 8.144, -19.056], [-0.727, 0.94, -19.083], [-3.635, 3.0, -19.055], [-6.548, 5.065, -19.016], [1.135, 6.649, -18.478], [-1.819, 8.619, -18.427], [-1.119, 3.457, -18.464], [-6.956, 7.639, -18.426], [-3.984, 5.598, -18.372], [-4.734, 10.78, -18.401], [0.014, 5.059, -17.165], [-5.842, 9.189, -16.966], [-5.071, 3.986, -16.911], [-2.935, 7.164, -16.801], [-2.171, 1.944, -16.827], [-8.055, 6.161, -16.747], [-3.263, 9.701, -16.453], [-0.356, 7.538, -16.395], [0.337, 2.573, -16.412], [-5.459, 6.661, -16.352], [-2.453, 4.589, -16.346], [2.484, 5.525, -16.367], [-0.057, 5.008, -14.565], [-3.11, 2.505, -14.514], [-6.523, 8.636, -14.484], [-3.86, 7.853, -14.342], [-1.425, 9.085, -14.408], [-4.654, 10.624, -14.167], [-4.29, 5.106, -14.134], [2.203, 7.732, -12.149], [-4.381, 12.27, -12.077], [0.041, 6.156, -12.041], [-2.064, 7.857, -11.976], [-6.593, 7.68, -11.961], [-4.284, 6.348, -11.771], [-2.172, 3.046, -9.903], [-0.012, 4.616, -9.852], [-4.418, 10.825, -9.83], [-2.186, 9.369, -9.797], [2.16, 3.074, -9.812], [-4.312, 4.642, -9.761], [2.18, 7.73, -7.673], [-2.166, 7.755, -7.656], [-0.002, 6.172, -7.664], [4.356, 6.179, -7.643], [-6.56, 7.715, -7.633], [-4.347, 6.213, -7.61], [-2.185, 9.27, -5.463], [-6.555, 9.27, -5.463], [-2.185, 3.09, -5.463], [-4.37, 4.635, -5.463], [-4.37, 10.816, -5.463], [0.0, 4.635, -5.463], [-4.37, 6.18, -3.278], [-4.37, 12.361, -3.278], [0.0, 6.18, -3.278], [-2.185, 7.725, -3.278], [-6.555, 7.725, -3.278], [2.185, 7.725, -3.278], [-2.185, 9.27, -1.092], [-6.555, 9.27, -1.092], [-2.185, 3.09, -1.092], [-4.37, 4.635, -1.092], [-4.37, 10.816, -1.092], [0.0, 4.635, -1.092], [-4.37, 6.18, 1.092], [-8.74, 6.18, 1.092], [0.0, 6.18, 1.092], [-2.185, 7.725, 1.092], [-6.555, 7.725, 1.092], [2.185, 7.725, 1.092], [-2.185, 9.27, 3.278], [-6.555, 9.27, 3.278], [-2.185, 3.09, 3.278], [-4.37, 4.635, 3.278], [-4.37, 10.816, 3.278], [0.0, 4.635, 3.278], [-4.37, 6.18, 5.463], [-8.74, 6.18, 5.463], [0.0, 6.18, 5.463], [-2.185, 7.725, 5.463], [-6.555, 7.725, 5.463], [2.185, 7.725, 5.463], [0.049, 4.61, 7.601], [-2.198, 3.159, 7.608], [-2.215, 9.261, 7.64], [-4.416, 4.641, 7.648], [-4.389, 10.8, 7.659], [-6.538, 9.209, 7.708], [0.076, 6.337, 9.597], [-2.229, 7.676, 9.784], [-4.336, 12.327, 9.858], [-2.074, 1.663, 9.798], [-4.385, 6.082, 9.899], [-6.541, 7.724, 9.966], [0.067, 5.1, 11.962], [-4.66, 4.438, 11.992], [-1.431, 2.894, 12.23], [0.503, 7.845, 12.168], [-2.16, 8.631, 12.308], [1.255, 2.497, 12.337], [-4.434, 11.181, 12.388], [-6.266, 5.522, 14.193], [1.906, 4.583, 14.172], [-1.098, 6.658, 14.181], [-0.365, 1.353, 14.22], [-4.041, 8.749, 14.239], [-3.271, 3.517, 14.278], [-3.693, 6.158, 14.574], [-6.55, 8.121, 14.654], [1.426, 7.16, 14.63], [-0.709, 3.982, 14.738], [-1.481, 9.186, 14.792], [-4.366, 11.235, 14.99], [-4.742, 4.598, 16.227], [0.377, 5.595, 16.2], [-2.594, 7.637, 16.254], [-7.614, 6.646, 16.304], [-5.498, 9.635, 16.292], [-1.828, 2.436, 16.254], [-2.186, 5.063, 16.844], [0.726, 2.998, 16.883], [-5.106, 7.118, 16.913], [-0.007, 8.143, 16.885], [2.897, 6.071, 16.914], [-2.914, 10.222, 16.94], [-1.101, 6.6, 18.825], [-3.288, 3.518, 18.83], [-4.021, 8.669, 18.852], [-6.201, 5.578, 18.853], [1.81, 4.542, 18.842], [-0.371, 1.451, 18.846], [1.449, 7.116, 18.873], [-0.734, 4.031, 18.86], [-1.467, 9.183, 18.877], [-3.655, 6.095, 18.869], [-4.376, 11.239, 18.902], [-6.564, 8.149, 18.887], [0.35, 5.573, 20.819], [-1.829, 2.491, 20.814], [-2.559, 7.632, 20.819], [-4.737, 4.549, 20.823], [-5.474, 9.699, 20.83], [-7.656, 6.61, 20.832], [-0.01, 8.154, 21.405], [-2.195, 5.063, 21.412], [-2.919, 10.212, 21.414], [-5.106, 7.122, 21.416], [2.902, 6.095, 21.411], [0.719, 3.003, 21.416], [-1.102, 6.611, 22.938], [-3.29, 3.518, 22.942], [-4.012, 8.668, 22.944], [-6.198, 5.577, 22.95], [1.811, 4.552, 22.945], [-0.374, 1.457, 22.945], [-1.469, 9.178, 23.535], [-3.648, 6.097, 23.542], [-4.378, 11.239, 23.536], [-6.557, 8.155, 23.535], [1.443, 7.128, 23.524], [-0.74, 4.038, 23.526], [-2.555, 7.639, 25.496], [-4.742, 4.544, 25.482], [-5.475, 9.704, 25.486], [-7.658, 6.612, 25.477], [0.354, 5.579, 25.47], [-1.828, 2.488, 25.453], [-0.01, 8.152, 25.513], [-2.192, 5.061, 25.51], [-2.921, 10.209, 25.527], [-5.108, 7.127, 25.526], [2.898, 6.099, 25.503], [0.72, 3.007, 25.503]]}}], "notes_on_the_results": {"notes": ["the search could add or remove atoms at the chemical potentials given, as if from a reservoir, and the interface energy includes what that gained; had the two crystals been their only source, with pure elements left over, the same cells would give 1.65 J/m², or less if those elements reacted in turn"]}, "run_times": ["structure search with the learned potential PET-MAD, 3 runs (176 to 252 atoms): 1,175 to 1,440 s each on 16 vCPUs (AMD EPYC).", "r²SCAN relaxation in our DFT code, 2 runs (239 to 252 atoms): 321 to 362 s each on 60 vCPUs (AMD EPYC, Intel Xeon).", "r²SCAN single point in our DFT code (252 atoms): 1,962 s on 60 vCPUs (Intel Xeon).", "r²SCAN single point in our DFT code, 2 runs (176 to 239 atoms): 163 to 265 s each on 60 vCPUs (AMD EPYC, Intel Xeon).", "r²SCAN relaxation in our DFT code (176 atoms): 256 s on 16 vCPUs (AMD EPYC)."]}